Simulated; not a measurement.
{"conductor": "RuAl (CsCl type)", "boundary": "Σ3 (111)[1-10] symmetric tilt boundary", "disorientation_deg": 60.0, "guest": "Sn in place of Ru", "series": ["The resistance that guests add to the Σ3 (111)[1-10] symmetric tilt boundary of RuAl (CsCl type)", "The resistance that Sn adds to conductors' grain boundaries"], "method": "Landauer transmission at zero bias between two semi-infinite perfect crystals, from plane-wave PAW DFT in our DFT code, in r²SCAN, PBEsol and LAK (the meta-GGA of Lebeda, Aschebrock and Kümmel), all on one structure. The junction's potential comes from a slab of 54 atoms, with about 15 Å or more of each crystal, k-points that span 38 Å or more, a Gaussian smearing of 0.1 eV and no search for lower electronic states. Each crystal's potential comes from a bulk run of its own. The plane waves fade out smoothly around 450 eV in r²SCAN, 360 eV in PBEsol and 570 eV in LAK. The conductance per area, G, is averaged over the electrons' energies at 300 K, with the atoms at rest, and is summed over 1,328 inequivalent k-points in r²SCAN, which the program refined. With G₁ and G₂ the perfect crystals' ballistic conductances, the specific resistance is 1/G − (1/G₁ + 1/G₂)/2, a formula that takes the arriving electrons' directions to be randomised. 1 fΩ m² is 10⁻¹⁵ Ω m². Those sizes and methods are of the cell with 6.49 guests per nm². The clean boundary has the same cutoffs, in its own repeat.", "structure_found_by": "The clean boundary is flat, ordered and at 0 K. 1,140 trials on interatomic potentials, ranked by the learned potential PET-MAD, proposed its forms, at the crystal's own composition. r²SCAN relaxed the best in a periodic bicrystal, whose boundaries are about 12 Å apart, and this is the lowest that ended soundly, or the simplest that ties with it. It was then set between two perfect crystals at r²SCAN's lattice, which were held at the offset of that bicrystal's grains, and r²SCAN relaxed the 19 Å between them again, in a slab with about 7 Å or more of each. At 1.62 guests per nm², a learned potential proposed the guest's sites, r²SCAN relaxed 2 of them, and the lowest sound one was taken. Each denser cell starts from that site in a smaller repeat, with no new search, so it needn't be the lowest form at its coverage, and whether it would form wasn't calculated. Every cell was relaxed as a bicrystal with guests at one of its two boundaries, whose grains could part and slide, and then between perfect crystals as the clean one was. The guests are an ordered array, and not a random one. The dilute guest had no moment over 0.1 μB, so no cell has spin.", "tests": "On 15 ordered grain boundaries in 11 conductors, 25 Å of each crystal in the slab changed the resistance by at most 0.5%. Relaxing a region about 10 Å thicker around each of those boundaries changed its resistance by at most 2%. As a second code, SIESTA with TBtrans repeated 200 of our smaller ordered boundaries in PBEsol, on the same structures and by the same formula. Of those, 95 had a guest, and 183 were drawn at random. It gave no result on 2 more. Our DFT code's whole resistance differed from SIESTA's by a median 1.3%, and by at most 20%. In seven null tests, in which the guest was the host's own atom in a shaken supercell, the resistance came within 1.5% of the clean boundary's, and our margin for a real change is twice that. Without the refined run, what the guests add in the main method moved by a median 0.2% of the clean boundary's resistance, and by at most 3%, in 51 cells of 19 cases. A null test at copper's coherent twin was then 3.6% off, so without that run the margin is 7% at a boundary that reflects under a tenth.", "lab_check": "We found no usable measurement of what a known amount of an impurity adds to a boundary's resistance. On elemental metals' clean boundaries this method missed its lab check, as in earlier studies, since real polycrystals resisted up to several times as much.", "the_dilute_site": {"about": "In r²SCAN, PBEsol and RPBE, on r²SCAN's structures, scaled to each method's lattice, at a fixed length and at 0 K. A negative energy favours the boundary over the guest's lowest such site in the bulk. That form was also relaxed in a larger cell, of 432 sites, and these energies count from there. In 20 tests, twice the area moved such an energy by about 0.04 eV on average (3 to 6% of the mean size), and by 0.2 eV at most. The lab check above isn't of these energies.", "sort": "in place of Ru", "distance_from_the_boundary's_plane_A": 1.22}, "by_coverage": [{"guests_per_nm2": 1.62, "guests'_spacing_along_their_rows_and_between_those_A": [8.4, 7.3], "doubts": ["Some of these results are doubtful; see the notes after them."], "results": {"r²SCAN": {"specific_resistance_fOhm_m2": 1.74, "conductance_per_fOhm_m2": 0.4069, "perfect_crystal's_ballistic_conductance_per_fOhm_m2": 1.39, "percent_of_channels_reflected": 70.7, "program's_estimate_of_the_k_sum's_error_in_the_conductance_percent": 0.7}, "PBEsol": {"specific_resistance_fOhm_m2": 1.68, "conductance_per_fOhm_m2": 0.4157, "perfect_crystal's_ballistic_conductance_per_fOhm_m2": 1.39, "percent_of_channels_reflected": 70.0, "program's_estimate_of_the_k_sum's_error_in_the_conductance_percent": 0.7}, "LAK": {"specific_resistance_fOhm_m2": 1.82, "conductance_per_fOhm_m2": 0.3935, "perfect_crystal's_ballistic_conductance_per_fOhm_m2": 1.39, "percent_of_channels_reflected": 71.6, "program's_estimate_of_the_k_sum's_error_in_the_conductance_percent": 0.9}}, "clean_boundary's_specific_resistance_fOhm_m2": {"r²SCAN": 1.5, "PBEsol": 1.5, "LAK": 1.53}, "added_resistance_fOhm_m2": {"r²SCAN": 0.23, "PBEsol": 0.19, "LAK": 0.29}, "added_as_percent_of_the_clean": {"r²SCAN": 16, "PBEsol": 12, "LAK": 19}, "agreement": "All 3 methods with a value have it raise the resistance, by 12% to 19%.", "in_r²SCAN": {"guest's_neighbours_within_1.25_times_its_shortest_bonds_A": {"Ru": [2.5, 2.76, 2.76, 2.76], "Al": [2.69, 2.73, 2.73, 2.73, 2.83, 2.83, 2.83]}, "widening_over_the_clean_boundary_A": 0.13, "grains'_slide_from_the_start_A": 0.0, "largest_change_in_a_distance_under_3.5_A_from_the_start_A": 0.04, "guest's_Bader_charge_e": -0.45}, "notes_on_the_results": {"doubts": ["In r²SCAN and PBEsol and LAK this cell or the clean one lacks the second, refined self-consistent run, so their difference is less sure."]}}, {"guests_per_nm2": 3.24, "guests'_spacing_along_their_rows_and_between_those_A": [4.2, 7.3], "doubts": ["Some of these results are doubtful; see the notes after them."], "results": {"r²SCAN": {"specific_resistance_fOhm_m2": 1.81, "conductance_per_fOhm_m2": 0.3953, "perfect_crystal's_ballistic_conductance_per_fOhm_m2": 1.39, "percent_of_channels_reflected": 71.5, "program's_estimate_of_the_k_sum's_error_in_the_conductance_percent": 0.8}, "PBEsol": {"specific_resistance_fOhm_m2": 1.75, "conductance_per_fOhm_m2": 0.4047, "perfect_crystal's_ballistic_conductance_per_fOhm_m2": 1.39, "percent_of_channels_reflected": 70.8, "program's_estimate_of_the_k_sum's_error_in_the_conductance_percent": 0.8}, "LAK": {"specific_resistance_fOhm_m2": 1.9, "conductance_per_fOhm_m2": 0.3818, "perfect_crystal's_ballistic_conductance_per_fOhm_m2": 1.39, "percent_of_channels_reflected": 72.5, "program's_estimate_of_the_k_sum's_error_in_the_conductance_percent": 0.8}}, "clean_boundary's_specific_resistance_fOhm_m2": {"r²SCAN": 1.5, "PBEsol": 1.5, "LAK": 1.53}, "added_resistance_fOhm_m2": {"r²SCAN": 0.31, "PBEsol": 0.25, "LAK": 0.37}, "added_as_percent_of_the_clean": {"r²SCAN": 20, "PBEsol": 17, "LAK": 24}, "agreement": "All 3 methods with a value have it raise the resistance, by 17% to 24%.", "in_r²SCAN": {"guest's_neighbours_within_1.25_times_its_shortest_bonds_A": {"Ru": [2.53, 2.79, 2.79, 2.89], "Al": [2.74, 2.74, 2.74, 2.76, 2.87, 2.87, 2.88]}, "widening_over_the_clean_boundary_A": 0.31, "grains'_slide_from_the_start_A": 0.04, "largest_change_in_a_distance_under_3.5_A_from_the_start_A": 0.22, "guest's_Bader_charge_e": -0.46}, "notes_on_the_results": {"doubts": ["In r²SCAN and PBEsol and LAK this cell or the clean one lacks the second, refined self-consistent run, so their difference is less sure."]}}, {"guests_per_nm2": 6.49, "guests'_spacing_along_their_rows_and_between_those_A": [4.2, 3.7], "doubts": ["Some of these results are doubtful; see the notes after them."], "results": {"r²SCAN": {"specific_resistance_fOhm_m2": 2.25, "conductance_per_fOhm_m2": 0.3371, "perfect_crystal's_ballistic_conductance_per_fOhm_m2": 1.39, "percent_of_channels_reflected": 75.7, "program's_estimate_of_the_k_sum's_error_in_the_conductance_percent": 0.7}, "PBEsol": {"specific_resistance_fOhm_m2": 2.19, "conductance_per_fOhm_m2": 0.3432, "perfect_crystal's_ballistic_conductance_per_fOhm_m2": 1.39, "percent_of_channels_reflected": 75.2, "program's_estimate_of_the_k_sum's_error_in_the_conductance_percent": 0.8}, "LAK": {"specific_resistance_fOhm_m2": 2.35, "conductance_per_fOhm_m2": 0.326, "perfect_crystal's_ballistic_conductance_per_fOhm_m2": 1.39, "percent_of_channels_reflected": 76.5, "program's_estimate_of_the_k_sum's_error_in_the_conductance_percent": 0.7}}, "clean_boundary's_specific_resistance_fOhm_m2": {"r²SCAN": 1.5, "PBEsol": 1.5, "LAK": 1.53}, "added_resistance_fOhm_m2": {"r²SCAN": 0.74, "PBEsol": 0.69, "LAK": 0.82}, "added_as_percent_of_the_clean": {"r²SCAN": 49, "PBEsol": 46, "LAK": 54}, "agreement": "All 3 methods with a value have it raise the resistance, by 46% to 54%.", "in_r²SCAN": {"guest's_neighbours_within_1.25_times_its_shortest_bonds_A": {"Ru": [2.62, 3.02, 3.02, 3.03], "Al": [2.8, 2.8, 2.8, 3.02, 3.13, 3.13, 3.13]}, "widening_over_the_clean_boundary_A": 0.91, "grains'_slide_from_the_start_A": 0.01, "largest_change_in_a_distance_under_3.5_A_from_the_start_A": 0.78, "guest's_Bader_charge_e": -0.21}, "notes_on_the_results": {"doubts": ["From its start at the searched site the grains slid by 0.0 Å, and neighbours' distances changed by up to 0.8 Å. So the boundary has changed its form, and the added resistance includes that.", "In r²SCAN and PBEsol and LAK this cell or the clean one lacks the second, refined self-consistent run, so their difference is less sure."]}}], "the_boundary": {"about": "In r²SCAN, for the clean boundary in the periodic bicrystal. A bond joins unlike atoms within 3.23 Å. An atom is disturbed if its neighbours lie, as a root mean square, over a tenth of the shortest bond from their places in either grain.", "lattice_constants_A": [2.983, 2.983, 2.983], "energy_J_m2": 1.557, "excess_volume_A3_per_A2": 0.43, "repeat's_area_A2": 15.4, "the_boundary's_plane_is": "a mirror", "disturbed_atoms_per_nm2": 32.4, "net_bonds_missing_per_nm2": 13.0, "shortest_distances_A": {"bicrystal": {"Al–Al": 2.92, "Al–Ru": 2.49, "Ru–Ru": 2.32}, "bulk": {"Al–Al": 2.98, "Al–Ru": 2.58, "Ru–Ru": 2.98}}}, "structure_at_6.49_guests_per_nm2": {"guest's_place_among_the_atoms_between_counted_from_0": 8, "repeat_in_the_plane_A": [[4.2186, 0.0, 0.0], [2.1093, 3.6535, 0.0]], "lower_crystal": {"fills_the_heights_below_A": 4.045, "vectors_A": [[-2.1093, 3.6535, 0.0], [-4.2186, 0.0, 0.0], [-2.1093, 1.2178, 1.7223]], "atoms_A": [["Ru", 2.111, 0.003, 6.198], ["Al", 2.111, 0.003, 8.781]]}, "atoms_between_A": [["Ru", 2.111, 2.439, 4.469], ["Al", 4.221, 1.221, 5.345], ["Ru", 2.111, 0.003, 6.188], ["Al", 2.112, 2.439, 7.089], ["Ru", 4.221, 1.221, 7.953], ["Al", 2.112, 0.003, 8.692], ["Ru", 2.114, 2.439, 9.922], ["Al", 4.223, 1.221, 10.327], ["Sn", 2.115, 0.003, 11.716], ["Al", 2.117, 2.438, 13.684], ["Ru", 2.117, 0.002, 14.341], ["Al", 4.226, 1.22, 15.294], ["Ru", 2.117, 2.438, 16.154], ["Al", 2.118, 0.002, 17.013], ["Ru", 4.227, 1.22, 17.878], ["Al", 2.118, 2.438, 18.725], ["Ru", 2.118, 0.002, 19.604], ["Al", 4.227, 1.22, 20.447], ["Ru", 2.117, 2.438, 21.316], ["Al", 2.117, 0.002, 22.185]], "upper_crystal": {"fills_the_heights_above_A": 22.607, "vectors_A": [[2.1093, -3.6535, 0.0], [4.2186, 0.0, 0.0], [2.1093, -1.2178, 1.7223]], "atoms_A": [["Ru", 2.116, 0.002, 19.593], ["Al", 2.116, 0.002, 22.176]]}}, "notes_on_the_results": {"doubts": ["In r²SCAN the guest hardly binds to this boundary, if at all, so it wouldn't gather there. Its site lies 1.2 Å from the plane."]}, "run_times": ["r²SCAN relaxation between two leads, in our DFT code, 2 runs (36 to 37 atoms): 12 to 75 s each on 16 vCPUs (AMD EPYC, AMD EPYC 9755).", "r²SCAN relaxation of a bicrystal and its third vector, in our DFT code, 2 runs (112 atoms): 30 to 127 s each on 32 vCPUs (Intel Xeon).", "r²SCAN relaxation between two leads, in our DFT code, 2 runs (74 to 140 atoms): 52 to 348 s each on 32 vCPUs (AMD EPYC, Intel Xeon).", "r²SCAN transmission in our DFT code, 2 runs (110 to 212 atoms): 538 to 3,087 s each on 32 vCPUs (AMD EPYC).", "PBEsol transmission in our DFT code, 2 runs (110 to 212 atoms): 534 to 1,792 s each on 32 vCPUs (AMD EPYC).", "LAK transmission in our DFT code, 2 runs (110 to 212 atoms): 2,660 to 9,247 s each on 32 vCPUs (Intel Xeon).", "r²SCAN transmission in our DFT code, 2 runs (54 to 55 atoms): 186 to 1,427 s each on 16 vCPUs (Intel Xeon).", "PBEsol transmission in our DFT code, 2 runs (54 to 55 atoms): 139 to 1,189 s each on 16 vCPUs (Intel Xeon, Intel Xeon 6975P-C).", "LAK transmission in our DFT code, 2 runs (54 to 55 atoms): 338 to 1,651 s each on 16 vCPUs (Intel Xeon).", "r²SCAN relaxation of a bicrystal and its third vector, in our DFT code, 4 runs (28 to 56 atoms): 13 to 59 s each on 16 vCPUs (AMD EPYC, Intel Xeon)."]}